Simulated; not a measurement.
{"formula": "CoIr3Ga4", "space_group": "I4/mmm", "property": "magnetic moments under pressure", "method": {"name": "r²SCAN, from cells of slightly less and more volume with the shape and atoms relaxed, at 0 K", "program": "dft", "known_error": "In our tests of r²SCAN on three strongly magnetic metals, the net moment's fall with pressure was within 12% of the measured one in two of them, but three times too small in YFe₂, and in 29 crystals whose d ln m/d ln V was 1 or more, another meta-GGA found no magnetic order in half, and typically differed by a factor of two in the rest."}, "notes": ["The values leave out spin–orbit coupling.", "The remaining notes are on the crystal's structure and ground state.", "r²SCAN puts the magnetic metals Cr, Fe and Co too low in energy beside many of their compounds, so one that has been made can seem unstable, most of all where that element is among its competing phases.", "r²SCAN can give a metal moments that are too large, or that the real one lacks, and can choose the wrong order."], "structure": {"cell": {"a": 4.208, "c": 12.173}, "sites": [["Co", "2a", 0, 0, 0], ["Ir", "2b", 0, 0, 0.5], ["Ir", "4e", 0, 0, 0.2478], ["Ga", "8g", 0, 0.5, 0.1214]], "relaxed_in": "r²SCAN", "starting_structure": "a calculated one from the Alexandria database"}, "values": {"log_moment_slope_with_log_volume": 1.37, "hydrostatic_bulk_modulus_GPa": 219}, "ground_state": {"method": "r²SCAN", "program": "dft", "energy_above_hull_meV_per_atom": 35, "magnetic_order": "antiferromagnetic"}, "notes_on_the_results": {"notes": ["With 2% less and more volume (steps of 0.02 in ln V), and the shape and atoms relaxed, in the same magnetic order, the pressure changes by +4.60 and −4.16 GPa, which is a bulk modulus of 219 GPa. Each 1% of volume changes a by 0.30% and c by 0.39%.", "The integral of the spin density's size, which is 0.23 μB per atom, changes by −2.79% when squeezed and by +2.71% when stretched, so d ln m/d ln V is 1.37."]}, "run_times": {"this_property": ["r²SCAN relaxation in a fixed cell, 8 runs (16 atoms, 400 k-points, spin-polarised): from 21 s to 48 s (both of those: 3 steps) on 16 vCPUs, summing to 4.9 min."]}}